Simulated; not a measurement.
{"material": "amorphous In₇₈Ga₁₇Sn₅ oxide", "family": "amorphous oxide semiconductors", "design": {"base": "In", "second": "Sn", "second_percent": 5, "third": "Ga", "third_percent": 17, "fourth": null, "fourth_percent": 0}, "nominal_atomic_percent": {"Ga": 6.73, "In": 30.89, "O": 60.4, "Sn": 1.98}, "method": "One cell of this glass, which learned potentials quenched from the melt and DFT then relaxed. One cell's values scatter about the glass's. Springs kept the hot anions from pairing. So fast a quench leaves more disorder than a real glass has, and the composition may really crystallise or unmix. VASP then calculated the cells in r²SCAN+rVV10 at one k-point, without spin. A cell counts as relaxed if no force is over 0.15 eV/Å. A learned potential proposes how the ions follow a strain or a field, and directions in which it slides are pinned. That can leave one cell's modulus a fifth too high. The moduli are Voigt's averages, an upper bound. Neighbours are counted within 1.32 times the cation's usual distance to its three nearest anions, and their means are over the cations. The mean bond length averages each kind of bond's median. The formation energy is from the elements' crystals and molecules, whose runs had their own cutoff and k-meshes, with no correction. The electrons' responses are plain r²SCAN's. ε∞ is from our DFT code, by perturbation theory on a 3×3×3 mesh, with the cells as VASP had relaxed them. The ions' part of κ is VASP's, with Born charges from a finite field at one k-point. The spectrum is VASP's, of independent electrons on a 3×3×3 mesh, with the empty bands raised by HSE06's shift. Tauc's line is fitted where α is 30,000 to 200,000 per cm, and no gap is given where it ends well below the cells' lowest transitions. The index is at 633 nm, from our DFT code's ε∞, with that spectrum's dispersion.", "check_against_measurements": {"summary": "Against measurements on dense films and bulk glasses of oxides and oxynitrides, this method's mean error, and its root-mean-square error in a change, were: density 1% low and 5% (45 cases); Young's modulus 18% low and 21% (29 cases); index 1% high and 3% (34 cases); dielectric constant κ 3% low and 37% (76 cases); Tauc gap 13% low and 23% (31 cases, and 1 with no value). Over amorphous materials of all sorts, they were 1% high and 2% for 50 bond lengths, and 1% high and 13% for 53 coordination numbers. No formation energy or thermal conductivity was compared. Those cases had ε∞ from VASP's finite field at one k-point, so the index and κ with our DFT code's ε∞ haven't been compared with measurements.", "properties": {"density": {"bar": "met", "least_change_taken_as_resolved": "12%"}, "Young's modulus": {"bar": "missed, with an error in a change of 21% (23% among films), against a bar of 11% and 64% for predicting no change", "least_change_taken_as_resolved": "26%"}, "refractive index": {"bar": "missed, with an error in a change of 4.1% among films, against a bar of 3.5% and 19% for predicting no change", "least_change_taken_as_resolved": "7%"}, "dielectric constant κ": {"bar": "missed, with an error in a change of 37% (45% among films), against a bar of 15% and 90% for predicting no change", "least_change_taken_as_resolved": "57%"}, "mean bond length": {"bar": "missed, with an error in a change of 2.7% among films, against a bar of 2% and 22% for predicting no change", "least_change_taken_as_resolved": "4%"}, "mean coordination number": {"bar": "missed, with an error in a change of 13% (15% among films), against a bar of 10% and 69% for predicting no change", "least_change_taken_as_resolved": "17%"}}}, "atoms_in_the_cell": {"Ga": 6, "In": 32, "O": 61, "Sn": 2}, "density_g_per_cm3": 6.784, "youngs_modulus_gpa": 129.558, "mean_coordination": 5.7, "mean_bond_length_angstrom": 2.141, "formation_energy_ev_per_atom": -1.832, "static_dielectric_constant": 14.61, "refractive_index": 2.171, "bulk_modulus_gpa": 131.578, "shear_modulus_gpa": 48.491, "electronic_dielectric_constant": 4.428, "hse06_gap_between_levels_at_gamma_ev": 2.25, "failures": [], "structure_from_the_learned_potential": {"cubic_cell_side_angstrom": 10.922, "positions_angstrom": {"Ga": [[10.066, 4.946, 9.42], [10.801, 2.808, 0.494], [2.183, 10.834, 3.592], [10.421, 10.575, 1.515], [7.594, 0.884, 8.078], [3.556, 6.958, 8.03]], "In": [[2.632, 3.817, 9.393], [4.756, 10.195, 8.447], [5.508, 3.914, 7.686], [5.771, 5.351, 4.352], [7.017, 7.242, 9.167], [9.965, 5.503, 3.422], [8.346, 2.66, 5.624], [7.289, 9.317, 5.855], [1.576, 8.742, 9.684], [2.358, 0.46, 0.39], [1.792, 9.866, 6.544], [2.571, 2.028, 6.132], [2.49, 5.274, 4.463], [9.739, 7.787, 0.237], [7.987, 1.993, 2.569], [7.461, 8.029, 2.915], [8.083, 6.148, 6.384], [4.779, 5.275, 1.294], [5.626, 2.117, 10.774], [1.605, 5.637, 0.955], [4.465, 8.299, 5.236], [7.343, 10.15, 0.014], [10.035, 10.403, 4.797], [5.091, 10.746, 2.467], [0.165, 2.474, 3.457], [4.566, 8.105, 0.272], [10.821, 1.554, 8.736], [7.705, 5.226, 1.049], [0.191, 7.055, 6.786], [3.279, 2.706, 2.564], [0.153, 3.962, 6.584], [1.827, 8.206, 2.588]], "O": [[5.524, 10.023, 4.535], [9.666, 6.664, 5.149], [2.581, 9.072, 4.556], [9.423, 1.37, 4.109], [9.945, 2.301, 6.974], [9.924, 1.464, 1.489], [0.937, 5.072, 9.922], [10.11, 3.863, 4.722], [3.063, 9.931, 2.048], [1.427, 5.505, 6.211], [3.261, 10.093, 9.923], [0.628, 10.224, 0.127], [7.157, 2.519, 7.408], [7.256, 4.49, 5.405], [8.64, 3.959, 2.429], [4.133, 1.37, 1.13], [1.303, 2.088, 10.394], [6.213, 10.844, 6.997], [3.159, 7.308, 9.832], [1.568, 2.815, 7.76], [1.64, 1.364, 2.38], [6.234, 3.707, 0.962], [3.104, 4.156, 0.666], [8.836, 5.978, 10.332], [4.175, 4.426, 3.232], [4.102, 6.284, 5.2], [6.002, 6.417, 10.872], [4.545, 2.758, 6.099], [10.708, 7.927, 8.912], [0.832, 7.601, 0.722], [9.031, 0.338, 9.204], [3.872, 1.032, 3.908], [1.97, 3.219, 4.432], [1.227, 0.563, 5.153], [6.356, 0.595, 9.549], [6.762, 0.809, 1.41], [8.145, 8.089, 7.364], [6.025, 9.052, 1.618], [6.782, 1.775, 4.386], [6.376, 6.13, 2.545], [3.554, 0.181, 6.762], [4.484, 2.806, 9.196], [3.416, 6.956, 1.686], [8.99, 6.792, 2.037], [1.145, 6.235, 3.145], [0.641, 10.533, 8.272], [10.74, 9.053, 6.245], [8.942, 9.515, 1.333], [0.398, 3.981, 1.825], [2.068, 7.975, 7.446], [8.735, 10.724, 6.697], [9.763, 3.184, 9.935], [5.846, 8.939, 9.764], [6.579, 7.456, 4.936], [0.41, 9.91, 3.053], [6.709, 5.649, 7.894], [3.754, 5.147, 8.067], [9.874, 5.388, 7.639], [8.323, 9.495, 4.08], [4.731, 8.284, 7.322], [8.435, 8.73, 9.816]], "Sn": [[5.289, 0.97, 5.475], [9.637, 9.509, 8.154]]}}, "structure_relaxed_by_dft": {"cubic_cell_side_angstrom": 10.91, "positions_angstrom": {"Ga": [[10.049, 4.943, 9.406], [10.791, 2.809, 0.497], [2.18, 10.824, 3.593], [10.401, 10.562, 1.518], [7.597, 0.885, 8.066], [3.558, 6.94, 8.013]], "In": [[2.638, 3.8, 9.386], [4.755, 10.186, 8.438], [5.508, 3.909, 7.675], [5.756, 5.342, 4.35], [7.014, 7.23, 9.158], [9.959, 5.508, 3.421], [8.341, 2.653, 5.61], [7.272, 9.304, 5.857], [1.574, 8.713, 9.671], [2.356, 0.451, 0.392], [1.791, 9.86, 6.541], [2.568, 2.033, 6.118], [2.48, 5.274, 4.454], [9.735, 7.781, 0.239], [7.971, 2.007, 2.552], [7.46, 8.03, 2.908], [8.066, 6.145, 6.37], [4.778, 5.27, 1.295], [5.627, 2.11, 10.766], [1.612, 5.635, 0.949], [4.459, 8.29, 5.226], [7.338, 10.143, 0.011], [10.025, 10.399, 4.798], [5.091, 10.74, 2.467], [0.16, 2.478, 3.457], [4.554, 8.109, 0.275], [10.818, 1.545, 8.734], [7.702, 5.226, 1.049], [0.182, 7.049, 6.778], [3.259, 2.708, 2.55], [0.155, 3.955, 6.581], [1.822, 8.201, 2.586]], "O": [[5.507, 10.015, 4.518], [9.652, 6.664, 5.141], [2.575, 9.065, 4.555], [9.406, 1.369, 4.098], [9.927, 2.294, 6.982], [9.897, 1.463, 1.479], [0.937, 5.061, 9.912], [10.096, 3.864, 4.725], [3.067, 9.911, 2.04], [1.423, 5.507, 6.202], [3.268, 10.067, 9.922], [0.623, 10.207, 0.122], [7.139, 2.514, 7.385], [7.252, 4.479, 5.386], [8.657, 3.96, 2.412], [4.131, 1.368, 1.132], [1.308, 2.082, 10.383], [6.203, 10.83, 6.982], [3.158, 7.283, 9.826], [1.573, 2.811, 7.755], [1.627, 1.355, 2.372], [6.238, 3.698, 0.97], [3.107, 4.144, 0.659], [8.818, 5.978, 10.317], [4.171, 4.417, 3.227], [4.09, 6.279, 5.201], [5.989, 6.405, 10.855], [4.542, 2.763, 6.091], [10.692, 7.901, 8.899], [0.839, 7.596, 0.717], [9.03, 0.339, 9.212], [3.851, 1.039, 3.91], [1.962, 3.219, 4.427], [1.213, 0.572, 5.154], [6.347, 0.592, 9.533], [6.754, 0.811, 1.402], [8.142, 8.084, 7.36], [6.018, 9.043, 1.616], [6.767, 1.765, 4.368], [6.376, 6.132, 2.548], [3.552, 0.185, 6.76], [4.491, 2.796, 9.186], [3.409, 6.945, 1.692], [8.986, 6.789, 2.033], [1.134, 6.239, 3.143], [0.645, 10.515, 8.267], [10.729, 9.045, 6.236], [8.915, 9.498, 1.346], [0.425, 3.979, 1.827], [2.068, 7.971, 7.444], [8.726, 10.721, 6.695], [9.742, 3.176, 9.924], [5.842, 8.926, 9.749], [6.571, 7.445, 4.939], [0.408, 9.891, 3.055], [6.7, 5.637, 7.886], [3.748, 5.125, 8.048], [9.856, 5.382, 7.62], [8.317, 9.482, 4.089], [4.735, 8.277, 7.312], [8.432, 8.725, 9.808]], "Sn": [[5.279, 0.973, 5.469], [9.627, 9.498, 8.149]]}}, "run_times": ["r²SCAN response to a field in our DFT code, 4 runs (101 atoms): 29 to 35 s each on one H100."]}